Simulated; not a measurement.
{"formula": "Sc6In2N", "space_group": "Fm-3m", "property": "orbital make-up of the electronic states", "method": {"name": "r²SCAN, with Löwdin's projections of the states", "program": "our DFT code", "known_error": "In our tests on 61 crystals, our DFT code and VASP agreed within 0.05 eV on a centre and 1 point on a share nine times in ten, but another choice of orbitals often changes a share by 10 to 60% of itself, and typically moves a centre by 0.1 eV, or by 0.3 for an early metal's d and 0.7 for a metal's p."}, "notes": ["Our DFT code projects the states on free atoms' orbitals, made orthogonal by Löwdin's method, and our own script averages over energy, so counts and shares are approximate.", "A shell's centre is the mean energy of the middle 80% of its filled states, over all its element's atoms, and its marks are the means around their 10% and 90% points. Its count includes its share of the bonds, so a formally empty shell has one too.", "What a shell has below the lowest energy that is counted, as in the 2s bands of N, O and F, is left out, so its count can be short.", "Energies are from the Fermi level, and states are counted down to −12 eV, or −17 for In 5s. A shell may have gaps between its marks, so its centre is a mean and needn't be a level. Weight in a distant band can pull a mark far out, and the centre too.", "Densities of states are of both spins, and are converged to about 5%, except beside narrow peaks and in dips. Those at the Fermi level are averaged over about 0.1 eV, so beside a steep edge they take in its tail.", "The rest of the states lies in shells that aren't named, such as most elements' outer s, or in no orbital, as between the atoms. Most metals' empty p shells aren't projected on, so their neighbours' counts and shares take in part of that weight.", "The d shell of Sc is wide enough to take in part of the neighbours' states, so its weight in the filled states and at the Fermi level can be too high.", "These states are calculated without spin–orbit coupling, which would split In 5p."], "caution": "The crystal's structure or ground state is in some doubt; see the notes after the results.", "values": {"filled_shells": {"Sc 3d": {"electrons_per_atom": 1.8, "centre_eV": -1.75, "lower_mark_eV": -5.0, "upper_mark_eV": -0.2}, "In 5s": {"electrons_per_atom": 1.2, "centre_eV": -6.2, "lower_mark_eV": -7.1, "upper_mark_eV": -4.0}, "In 5p": {"electrons_per_atom": 2.9, "centre_eV": -2.1, "lower_mark_eV": -3.9, "upper_mark_eV": -1.1}, "N 2p": {"electrons_per_atom": 4.2, "centre_eV": -4.83, "lower_mark_eV": -5.2, "upper_mark_eV": -3.4}}, "states_at_the_fermi_level_per_eV_per_atom": 0.82, "mean_states_per_eV_per_atom_in_ranges_from_the_fermi_level": {"−1.5 to 0 eV": 0.64, "−0.3 to 0 eV": 0.58, "0 to 0.3 eV": 1.21, "0 to 1.5 eV": 1.16}, "shares_at_the_fermi_level_percent": {"Sc 3d": 86, "In 5p": 5, "N 2p": 1, "the rest": 8}, "states_at_the_fermi_level_per_eV_per_atom_of_its_element": {"Sc 3d": 1.05, "In 5s": 0.006, "In 5p": 0.18, "N 2p": 0.1}}, "structure": {"cell": {"a": 9.006}, "sites": [["Sc", "24e", 0.2448, 0, 0], ["In", "8c", 0.25, 0.25, 0.25], ["N", "4a", 0, 0, 0]], "relaxed_in": "r²SCAN", "starting_structure": "a calculated one from the Alexandria database"}, "ground_state": {"method": "r²SCAN", "program": "our DFT code", "energy_above_hull_meV_per_atom": 44, "magnetic_order": "ferromagnetic", "kind_of_order_is_decided_in_this_method": false}, "notes_on_the_results": {"notes": ["Within 1.5 eV of the Fermi level the density of states, per eV and atom and averaged over about 0.1 eV, is highest (1.50) at +1.15 eV. Within 1.5 eV of the Fermi level it is lowest (0.17) at −0.75 eV.", "The remaining notes are on the crystal's structure and ground state.", "The magnetic order is undecided, since the lowest states are too close to rank with confidence. DFT often gives a metal weak moments that the real one lacks, so this one's may not be real."]}, "run_times": {"this_property": ["Our DFT code, r²SCAN single point with density of states (9 atoms, 7×7×7 k-mesh, 13×13×13 k-mesh for the density of states, spin-polarised): 17 s on 16 vCPUs (AMD EPYC)."]}}